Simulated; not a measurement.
{"formula": "Rb2SnBr6", "space_group": "Fm-3m", "property": "refractive index and optical absorption", "method": {"name": "r²SCAN+rVV10 by independent particles, moved to HSE06's gap, without excitons, local fields, phonons or spin–orbit coupling", "program": "dft", "known_error": "In our tests on 54 crystals with direct gaps over 1.2 eV, it missed the refractive index measured below the gap by 3% on average, while Abbe numbers were about a quarter too high, and absorption near the edge was often only half the measured."}, "notes": ["The onsets share the error of HSE06's gap. In our tests on 31 oxides and halides of Zn, Cd, Ga, In, Ge, Sn or Sb, HSE06's gap was nearly always narrower than the measured one, by 0.55 eV on average.", "The remaining notes are on the crystal's structure and ground state.", "The gap of a halide in r²SCAN+rVV10 is typically 25 to 35% too narrow, by our tests."], "caution": "Some of these results are doubtful; see the notes after them.", "structure": {"cell": {"a": 10.588}, "sites": [["Rb", "8c", 0.25, 0.25, 0.25], ["Sn", "4a", 0, 0, 0], ["Br", "24e", 0.2468, 0, 0]], "relaxed_in": "r²SCAN+rVV10", "starting_structure": "a calculated one from the Materials Project"}, "values": {"refractive_index_at_long_wavelengths": 1.88, "electronic_permittivity": 3.55, "refractive_index_at_589_nm": 1.96, "abbe_number": null, "onset_of_direct_absorption_at_1_per_μm_eV": 2.76, "onset_above_band_gap_eV": 0.53, "onset_of_direct_absorption_at_10_per_μm_eV": 3.67, "direct_absorption_at_589_nm_per_μm": 0, "efficiency_of_an_ideal_solar_cell_0.5_μm_thick_by_direct_absorption_percent": 6.0}, "ground_state": {"method": "r²SCAN+rVV10", "program": "dft", "energy_above_hull_meV_per_atom": 0, "magnetic_order": "none"}, "notes_on_the_results": {"notes": ["Every transition is moved up by 0.68 eV, which makes the least direct gap 2.24 eV, as in HSE06. That is also its band gap.", "The transition across r²SCAN+rVV10's least direct gap, at Γ, is forbidden or nearly so: its Kane energy 2|p|²/m is under 0.01 eV. The first transition at that point whose mean Kane energy is 1 eV or more lies 0.52 eV higher.", "Direct absorption that is under 1 per μm, but can still matter in a thick piece, begins at the least direct gap of 2.24 eV.", "Up to 9 eV, the mean ε₂, smoothed, has peaks of 1.2 at 3.8 eV and 4.6 at 6.6 eV.", "The index rises by 0.0830 from 656 to 486 nm, for an Abbe number of 11.5, which doesn't count, since the crystal absorbs at or near those wavelengths.", "Sunlight (AM1.5G) offers 10.0 mA/cm² above the band gap of 2.24 eV, of which a film 500 nm thick on a mirror, with no reflection at its front, absorbs 3.4. With only the radiative loss of a perfect absorber with that gap, a film's efficiency would be 6.0%.", "Spin–orbit coupling, which is left out, narrows the least direct gap by 0.11 eV, and may move the onsets by as much."]}, "run_times": {"this_property": ["HSE06 single point with band energies (9 atoms, 3×3×3 k-mesh, bands at 3 k-points): 17 s on 16 vCPUs (AMD EPYC).", "r²SCAN+rVV10 single point with independent-particle optics, 2 runs (9 atoms, 4×4×4 k-mesh): 11 s (1 k-point for the optics, 19 empty bands) and 1.7 min (52 empty bands) on 4 vCPUs (AMD EPYC).", "Together these used 12 vCPU-minutes."]}}